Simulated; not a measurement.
{"formula": "SrZnSn", "space_group": "P6_3/mmc", "property": "phonon spectrum", "method": {"name": "harmonic phonons by finite displacements in r²SCAN", "program": "The DFT code for the forces and phonopy 4.13 for the interpolation, with our own scripts for the force constants and sums", "known_error": "In our tests on crystals that r²SCAN makes metals without moments, the entropy at 298 K was typically 2% from the measured one and at worst 13% too low (13 crystals), the highest optical frequency at Γ, without any longitudinal shift, typically 4% and at worst 14% (14), and the zone's boundary wasn't tested."}, "notes": ["The force constants are from frozen waves at 8 distinct wavevectors, on a superlattice that is at least 18 Å across.", "The electrons are smeared by 0.15 eV, which weakens any anomaly that comes from the Fermi surface.", "The sums over the modes are given whether or not the crystal survives to each temperature, and leave out anharmonicity, thermal expansion and the electrons' part.", "The k-points can move a metal's low modes far: in our tests a denser mesh raised one by half in one metal, and made a large imaginary one real in another.", "An instability that the Fermi surface causes between the calculated wavevectors could be missed, as could a weak one to a uniform strain.", "The Debye temperature is that of a Debye spectrum with the same mean frequency, and can lie far from the usual one, which rests on the sound waves.", "The dispersion's lines are in the reciprocal axes of the conventional cell, and run from Γ up to the wave that doubles the primitive cell. A point with * is interpolated, which is least sure for the lowest branches, and can make a real mode imaginary.", "The values leave out spin–orbit coupling."], "caution": "Some of these results are doubtful; see the notes after them.", "structure": {"cell": {"a": 4.605, "c": 9.216}, "sites": [["Sr", "2a", 0, 0, 0], ["Zn", "2c", "1/3", "2/3", 0.25], ["Sn", "2d", "1/3", "2/3", 0.75]], "relaxed_in": "r²SCAN", "starting_structure": "a calculated one from the Materials Project"}, "values": {"has_imaginary_modes": false, "highest_frequency_cm-1": 196, "optical_frequencies_at_gamma_cm-1": [61, 61, 61, 68, 85, 88, 88, 103, 103, 110, 132, 192, 192, 193, 193], "frequencies_at_zone_boundary_cm-1": {"A": [39, 39, 39, 39, 52, 52, 74, 74, 98, 98, 98, 98, 126, 126, 193, 193, 193, 193], "M": [54, 69, 69, 71, 83, 87, 88, 89, 91, 94, 104, 114, 140, 145, 171, 182, 188, 192], "L": [62, 62, 70, 70, 80, 80, 88, 88, 95, 95, 110, 110, 143, 143, 177, 177, 190, 190]}, "dispersion_cm-1": {"(ζ, 0, 0)": {"ζ = 0": [0, 0, 0, 61, 61, 61, 68, 85, 88, 88, 103, 103, 110, 132, 192, 192, 193, 193], "ζ = 1/8*": [24, 28, 47, 63, 64, 66, 72, 85, 89, 96, 102, 106, 109, 127, 191, 192, 193, 195], "ζ = 1/4": [46, 49, 58, 71, 74, 85, 88, 88, 89, 99, 104, 106, 110, 125, 189, 189, 192, 195], "ζ = 3/8*": [55, 63, 63, 72, 80, 89, 89, 89, 94, 97, 104, 112, 126, 137, 180, 188, 188, 192], "ζ = 1/2": [54, 69, 69, 71, 83, 87, 88, 89, 91, 94, 104, 114, 140, 145, 171, 182, 188, 192]}, "(ζ, ζ, 0)": {"ζ = 0": [0, 0, 0, 61, 61, 61, 68, 85, 88, 88, 103, 103, 110, 132, 192, 192, 193, 193], "ζ = 1/6*": [51, 57, 60, 75, 79, 85, 89, 93, 95, 101, 102, 107, 109, 124, 186, 188, 190, 195], "ζ = 1/4": [58, 64, 78, 80, 88, 89, 89, 95, 99, 99, 101, 111, 126, 132, 172, 173, 192, 193], "ζ = 1/3*": [63, 63, 82, 86, 86, 89, 92, 95, 95, 100, 107, 107, 137, 137, 163, 163, 192, 194], "ζ = 1/2": [54, 69, 69, 71, 83, 87, 88, 89, 91, 94, 104, 114, 140, 145, 171, 182, 188, 192]}, "(0, 0, ζ)": {"ζ = 0": [0, 0, 0, 61, 61, 61, 68, 85, 88, 88, 103, 103, 110, 132, 192, 192, 193, 193], "ζ = 1/8*": [10, 10, 15, 59, 59, 63, 67, 84, 89, 89, 103, 103, 112, 132, 192, 192, 193, 193], "ζ = 1/4*": [21, 21, 29, 54, 54, 65, 66, 81, 92, 92, 102, 102, 116, 131, 192, 192, 193, 193], "ζ = 3/8*": [30, 30, 41, 48, 48, 60, 70, 77, 95, 95, 100, 100, 121, 129, 192, 192, 193, 193], "ζ = 1/2": [39, 39, 39, 39, 52, 52, 74, 74, 98, 98, 98, 98, 126, 126, 193, 193, 193, 193]}}, "density_of_states": {"bin_width_cm-1": 10, "percent_of_modes": [0, 0, 0, 1, 2, 7, 7, 8, 13, 17, 10, 4, 4, 4, 1, 0, 1, 3, 5, 12]}, "mean_frequency_cm-1": 111, "mean_frequency_by_element_cm-1": {"Sr": 96, "Zn": 128, "Sn": 108}, "debye_temperature_of_the_mean_frequency_K": 212, "widest_gap_cm-1": 18, "branch_groups": [{"branches": 14, "range_cm-1": [0, 145], "kinetic_energy_percent": {"Sr": 42, "Sn": 34, "Zn": 24}}, {"branches": 4, "range_cm-1": [163, 196], "kinetic_energy_percent": {"Zn": 65, "Sn": 32}}], "zero_point_energy_meV_per_atom": 20.6, "vibrational_free_energy_meV_per_atom": {"50 K": 19, "100 K": 13, "200 K": -15, "298 K": -54, "600 K": -218, "1000 K": -497}, "vibrational_entropy_J_per_K_mol_atoms": {"50 K": 6.8, "100 K": 18.2, "200 K": 33.5, "298 K": 43.1, "600 K": 60.2, "1000 K": 72.9}, "isochoric_heat_capacity_J_per_K_mol_atoms": {"50 K": 12.3, "100 K": 20.0, "200 K": 23.5, "298 K": 24.3, "600 K": 24.8, "1000 K": 24.9}, "isochoric_specific_heat_at_298_K_J_per_g_K": 0.268, "mean_on_site_force_constant_N_per_m": {"Sr": 50, "Zn": 74, "Sn": 99}, "rms_displacement_along_one_axis_at_298_K_Å": {"Sr": 0.108, "Zn": 0.114, "Sn": 0.1}, "rms_displacement_along_one_axis_at_0_K_Å": {"Sr": 0.046, "Zn": 0.05, "Sn": 0.04}, "rms_displacement_by_axis_at_298_K_Å": {"Sr": {"c": 0.109, "perpendicular to c": 0.108}, "Zn": {"c": 0.145, "perpendicular to c": 0.095}, "Sn": {"c": 0.124, "perpendicular to c": 0.086}}}, "ground_state": {"method": "r²SCAN", "program": "dft", "energy_above_hull_meV_per_atom": 0, "magnetic_order": "none"}, "notes_on_the_results": {"notes": ["The zone's boundary is listed only where a wave doubles the cell. The softest mode there has 47% of its kinetic energy on Sn, 27% on Zn and 26% on Sr, and moves the atoms mostly perpendicular to c.", "It's calculated as a metal, without LO–TO splitting, so if the real crystal has a gap, the top of each band of modes may be too low.", "The remaining notes are on the crystal's structure and ground state.", "Learned potentials relaxed some other structures of this formula and put them higher, and DFT didn't calculate them, so one may still be lower."]}, "run_times": {"this_property": ["r²SCAN single point (6 atoms, 864 k-points): 16 s on 4 vCPUs (AMD EPYC).", "r²SCAN single point, 27 runs: from 21 s (6 atoms, 864 k-points) to 2.7 min (24 atoms, 216 k-points) on 16 vCPUs (AMD EPYC), summing to 37 min.", "phonopy, phonon spectrum and thermal properties from given force constants (6 atoms): 2 s on 4 vCPUs (AMD EPYC).", "phonopy, phonon density of states from given force constants (6 atoms): 2 s on 4 vCPUs (AMD EPYC).", "phonopy, phonon dispersion from given force constants (6 atoms): 1 s on 4 vCPUs (Intel Xeon).", "Together these used 9.9 vCPU-hours."]}}